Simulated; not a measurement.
{"material": "SnSe₂ on ZrSe₂", "family": "stacked monolayers of unlike semiconductors", "design": {"first": "ZrSe2", "second": "SnSe2"}, "what": "The band offsets of one monolayer on another. The barrier for an electron is the second sheet's conduction edge less the first's, and for a hole the first's valence edge less the second's. Where a sheet's two faces are of different elements, the one named last faces the other sheet. A polar sheet's free structure may be given either way up. No sheet's stability was tested. Structures are Cartesian, in Å.", "method": "Each free sheet is relaxed in r²SCAN+rVV10 within its structure type, after a rough relaxation in PBEsol. Its band edges against the vacuum are HSE06's, with r²SCAN's shift by spin–orbit coupling. A slightly strained common cell, relaxed in r²SCAN+rVV10, adds the dipole that joining makes. It stands for a twisted or incommensurate stack, on which the spacing and binding depend. The sheets' mixing of states and screening of each other are left out, as are excitons, and an alloy is one ordered cell. All is in VASP, without spin polarisation.", "check_against_measurements": {"summary": "No barrier for electrons was scored against a measurement in this family. Five between dichalcogenides of Mo, W or Pt were missed by 0.07 eV on average (Baranowski 2017, Li 2021, Catanzaro 2023, Zhao 2024, Zhang 2025). The one that was found for another sheet, from MoS₂ into BN, is converted from two measurements for holes that disagree (Xing 2020, Huberich 2026), and the calculation is 1.3 eV under their mean. The barrier for holes failed its check, mostly through doubtful measurements that it missed by up to 2.8 eV, as from WSe₂ into SnS₂ (Zribi 2019). It was 0.4 to 0.5 eV too small into BN from three dichalcogenides (Ulstrup 2019, Sushko 2020, Magorrian 2022), and 0.4 too large from MoSe₂ into PbI₂ (Xiao 2020). From WS₂ into GaS it is 0.97 eV, against 0.58 for stoichiometric GaS and 0.92 for a sulphur-poor film (Lu 2021). The least change below is a guess from those misses. No binding energy was checked.", "properties": {"barrier for electrons": {"bar": "unchecked", "least_change_taken_as_resolved": "0.6 eV"}}, "failed": {"barrier for holes": "an error in a change of 1.12 eV, against a bar of 0.35 and 1.07 for predicting no change, mostly through three doubtful measurements among nine"}}, "caution": "Some of these results are doubtful; see the notes after them.", "first": {"name": "ZrSe2", "formula": "ZrSe2", "structure_type": "octahedra, like CdI₂", "edges_against_the_facing_vacuum_eV": {"r2SCAN": {"valence": -5.984, "conduction": -5.126}, "HSE06": {"valence": -6.212, "conduction": -4.981}, "HSE06_with_spin_orbit_shift": {"valence": -6.053, "conduction": -4.978}}, "edges_in_this_cell's_zone": ["Γ", "M"], "gap_eV": 1.075, "least_direct_gap_eV": 1.757, "vacuum_rise_from_far_to_facing_side_eV": -0.0, "before_relaxing": {"symbols": ["Se", "Zr", "Se"], "cell": [[3.8896, 0.0, 0.0], [-1.9448, 3.368492, 0.0], [0.0, 0.0, 17.069465]], "positions": [[0.0, 2.245662, 7.0], [0.0, 0.0, 8.534733], [1.9448, 1.122831, 10.069465]]}, "relaxed": {"symbols": ["Se", "Zr", "Se"], "cell": [[3.796468, 0.0, 0.0], [-1.898234, 3.287837, 0.0], [0.0, 0.0, 17.132523]], "positions": [[-0.0, 2.191892, 7.0], [-0.0, 0.0, 8.566262], [1.898234, 1.095946, 10.132523]]}}, "second": {"name": "SnSe2", "formula": "SnSe2", "structure_type": "octahedra, like CdI₂", "edges_against_the_facing_vacuum_eV": {"r2SCAN": {"valence": -6.34, "conduction": -5.214}, "HSE06": {"valence": -6.574, "conduction": -5.08}, "HSE06_with_spin_orbit_shift": {"valence": -6.52, "conduction": -5.068}}, "edges_in_this_cell's_zone": ["Γ", "M"], "gap_eV": 1.452, "least_direct_gap_eV": 1.83, "vacuum_rise_from_far_to_facing_side_eV": -0.0, "before_relaxing": {"symbols": ["Se", "Sn", "Se"], "cell": [[3.7037, 0.0, 0.0], [-1.85185, 3.207498, 0.0], [0.0, 0.0, 16.922763]], "positions": [[-0.0, 2.138332, 7.0], [0.0, 0.0, 8.461381], [1.85185, 1.069166, 9.922763]]}, "relaxed": {"symbols": ["Se", "Sn", "Se"], "cell": [[3.819432, 0.0, 0.0], [-1.909716, 3.307725, 0.0], [0.0, 0.0, 17.158352]], "positions": [[-0.0, 2.20515, 7.0], [-0.0, 0.0, 8.579176], [1.909716, 1.102575, 10.158352]]}}, "alignment": "type II, with electrons in SnSe₂ and holes in ZrSe₂, 0.93 eV apart", "barriers_from_first_into_second_eV": {"electron": -0.148, "hole": 0.525}, "stack": {"principal_strains": [[0.003, 0.003], [-0.003, -0.003]], "spacing_A": 3.431, "rigid_binding_meV_per_A2": 13.29, "rise_of_second_sheet_by_the_dipole_eV": -0.058, "before_relaxing": {"symbols": ["Se", "Zr", "Se", "Se", "Zr", "Se", "Se", "Zr", "Se", "Se", "Zr", "Se", "Se", "Zr", "Se", "Se", "Zr", "Se", "Se", "Zr", "Se", "Se", "Sn", "Se", "Se", "Sn", "Se", "Se", "Sn", "Se", "Se", "Sn", "Se", "Se", "Sn", "Se", "Se", "Sn", "Se", "Se", "Sn", "Se"], "cell": [[10.074933, 0.0, 0.0], [-5.037467, 8.725149, 0.0], [0.0, 0.0, 23.566875]], "positions": [[4.317828, 0.830966, 7.0], [6.476743, 1.24645, 8.566262], [5.037466, 2.908383, 10.132523], [3.59819, 4.570316, 7.0], [5.757105, 4.985799, 8.566262], [4.317828, 6.647733, 10.132523], [0.719637, 2.077416, 7.0], [2.878552, 2.4929, 8.566262], [1.439276, 4.154833, 10.132523], [2.878552, 8.309666, 7.0], [0.0, 0.0, 8.566262], [8.635657, 1.661933, 10.132523], [-1e-06, 5.816766, 7.0], [2.158914, 6.232249, 8.566262], [0.719638, 7.894182, 10.132523], [7.19638, 3.323866, 7.0], [-0.719638, 3.73935, 8.566262], [-2.158915, 5.401283, 10.132523], [-3.598191, 7.063216, 7.0], [-1.439276, 7.478699, 8.566262], [2.158914, 0.415483, 10.132523], [2.468914, 5.571283, 16.566875], [1.749276, 7.648699, 14.987699], [0.31, 5.986766, 13.408523], [5.347467, 3.078383, 16.566875], [4.627828, 5.155799, 14.987699], [3.188552, 3.493866, 13.408523], [8.226019, 0.585483, 16.566875], [7.506381, 2.6629, 14.987699], [6.067105, 1.000967, 13.408523], [-1.129276, 4.324833, 16.566875], [-1.848914, 6.402249, 14.987699], [6.786743, 4.740316, 13.408523], [1.749276, 1.831933, 16.566875], [1.029638, 3.90935, 14.987699], [-0.409638, 2.247416, 13.408523], [-0.409638, 8.064182, 16.566875], [3.90819, 1.41645, 14.987699], [-2.568553, 8.479666, 13.408523], [6.067105, 6.817733, 16.566875], [0.31, 0.17, 14.987699], [3.90819, 7.233216, 13.408523]]}, "relaxed": {"symbols": ["Se", "Zr", "Se", "Se", "Zr", "Se", "Se", "Zr", "Se", "Se", "Zr", "Se", "Se", "Zr", "Se", "Se", "Zr", "Se", "Se", "Zr", "Se", "Se", "Sn", "Se", "Se", "Sn", "Se", "Se", "Sn", "Se", "Se", "Sn", "Se", "Se", "Sn", "Se", "Se", "Sn", "Se", "Se", "Sn", "Se"], "cell": [[10.074933, 0.0, 0.0], [-5.037467, 8.725149, 0.0], [0.0, 0.0, 23.723938]], "positions": [[4.318208, 0.831147, 7.000642], [6.477366, 1.247569, 8.560452], [5.038461, 2.908659, 10.128726], [3.597853, 4.569384, 7.000173], [5.755439, 4.98573, 8.56126], [4.320281, 6.644025, 10.114852], [0.719111, 2.078335, 7.0], [2.879232, 2.492003, 8.561457], [1.437632, 4.154401, 10.130032], [2.877802, 8.309607, 7.000347], [0.0001, 0.000187, 8.562223], [8.632121, 1.659497, 10.122722], [0.00057, 5.816783, 7.000647], [2.157765, 6.233401, 8.563765], [0.719834, 7.893478, 10.128997], [7.196329, 3.323823, 7.00058], [-0.717758, 3.739476, 8.563635], [-2.155409, 5.403974, 10.124735], [-3.597688, 7.062701, 7.000398], [-1.439889, 7.476817, 8.562949], [2.156621, 0.419421, 10.114983], [2.469252, 5.571099, 16.721308], [1.749233, 7.648585, 15.13973], [0.309081, 5.98553, 13.549044], [5.347293, 3.077855, 16.723938], [4.628782, 5.153569, 15.140848], [3.188684, 3.494813, 13.550829], [8.225861, 0.587566, 16.723493], [7.504828, 2.662096, 15.139487], [6.0681, 1.00251, 13.550791], [-1.130192, 4.324716, 16.721168], [-1.848903, 6.402853, 15.139738], [6.782171, 4.736858, 13.553863], [1.750088, 1.830979, 16.722775], [1.029567, 3.910595, 15.137545], [-0.403703, 2.250428, 13.554728], [-0.408642, 8.064462, 16.722725], [3.909374, 1.41776, 15.141111], [-2.566023, 8.473519, 13.56042], [6.066275, 6.817595, 16.723007], [0.30918, 0.170846, 15.14274], [3.905038, 7.238325, 13.560795]]}}, "notes_on_the_results": {"warnings": ["One barrier is too near zero for this method to settle the type of alignment."]}, "run_times": ["r²SCAN+rVV10 relaxation of a free sheet in VASP, on 8×8 k-points, 2 runs (3 atoms): 211 to 303 s each on 16 vCPUs (AMD EPYC, Intel Xeon).", "r²SCAN and HSE06 bands of a free sheet in VASP, on 12×12 k-points, 2 runs (3 atoms): 139 to 206 s each on 16 vCPUs (AMD EPYC, Intel Xeon).", "r²SCAN bands of a free sheet with spin–orbit coupling in VASP, on 24×24 k-points, 2 runs (3 atoms): 168 to 206 s each on 16 vCPUs (AMD EPYC).", "r²SCAN+rVV10 search for the stack's spacing in VASP, on 2×2 k-points (42 atoms): 2,346 s on 16 vCPUs (AMD EPYC).", "r²SCAN+rVV10 relaxation of the stack in VASP, on 2×2 k-points (42 atoms): 927 s on 16 vCPUs (Intel Xeon).", "r²SCAN+rVV10 energy and dipole of the stack in VASP, on 2×2 k-points (42 atoms): 516 s on 16 vCPUs (Intel Xeon).", "r²SCAN+rVV10 energy and dipole of the stack's lower sheet in VASP, on 2×2 k-points (21 atoms): 382 s on 16 vCPUs (AMD EPYC).", "r²SCAN+rVV10 energy and dipole of the stack's upper sheet in VASP, on 2×2 k-points (21 atoms): 444 s on 16 vCPUs (AMD EPYC)."]}